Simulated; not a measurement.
{"property": "binding of a point defect to a dislocation", "host": "InP", "host_structure": "zinc-blende", "dislocation": "Lomer edge dislocation", "burgers_vector": "1/2⟨110⟩, 4.18 Å long", "line": "⟨110⟩", "glide_plane": "{001}", "core": "P core", "form": "5/7 ring (rings as seen along the line)", "defect": "Cd in place of In", "series": ["Substitutes for In, and its vacancy, at the Lomer edge dislocation (P core) in InP, by defect", "Cd in place of In at the dislocations of InP, by dislocation"], "definition": "The defect's energy in the perfect crystal less that at its best place found at the core, each over the same cell without it, so that a positive value means attraction. The defect is defined by the atoms added and removed, and may take any shape. The main value has the Fermi level at the middle of each method's own gap, and on each side the charge that HSE06 makes stable there, among those found. The cores' own bands keep their filling.", "cell": "A periodic cell of 560 atoms, 16.7 Å long along the line, has two straight dislocations of opposite sign. Each lies 21 Å from the nearest other, and the cell was strained to cancel its mean stress, except along the line. The two cores are chemically unlike, and can carry opposite charges, which shifts each one's electrostatic potential. One dislocation takes the defect.", "method": "Plane-wave PAW DFT in our DFT code, at 0 K, with no vibrations or spin–orbit coupling. Every run has a cutoff of 330 eV (the middle of its fade, and below the program's default for many elements) and Gaussian smearing of 0.01 eV. r²SCAN relaxed the structures, at its own lattice. The values in HSE06 and a dielectric-dependent r²SCAN hybrid (10.3% exact exchange, which is 1/ε∞ in r²SCAN) are single points on those. Each supercell's energy follows our DFT code's search for lower electronic states, magnetic ones included. The reference is a perfect supercell of 576 atoms with the same length along the line. Forces are under 0.02 eV/Å, at the k-point (¼, ¼, ¼). Charged cells have Kumagai and Oba's correction, with r²SCAN's static permittivity (a mean of 12.7), and the two cells are aligned by the potential at the atoms farthest from the cores. A charge counts only where our own test finds its carriers bound to the defect, and not spread through the cell or along a core. A carrier that only a hybrid's own relaxation would trap is missed.", "search": "At the core the learned potential PET-MAD made 55 relaxations, from unlike sites and from random leaps. At each charge of the main search another learned potential relaxed 34 starts. DFT relaxed 11 structures: the lowest of those and some sites picked for their strain or bonding, and at other charges its own lowest and some with a bond opened. The perfect crystal was searched likewise, with 4 in DFT.", "known_errors": "This kind of calculation missed its small check against measurements. In Si, r²SCAN binds neutral O 44% and neutral B 90% more strongly than measured, and neutral Au 53% more weakly, though measurements average over sites. A weaker check of sites, mostly against images of nitride alloys, passed with 9 of 10: in eight cases in GaN, AlN and diamond (four from one experiment) r²SCAN puts the solute on the observed side of the core, as its size alone would, and in GaN it picks the dislocation that gathers more Al, but not the one that gathers more Mg. Binding energies in other hosts, and the charge levels, are unchecked. In 15 repeats, a cell with 1.8 times the atoms changed r²SCAN's binding by 0.025 eV (3%) on average, and by up to 0.08 eV (20%) for a charged dopant in GaAs. In 5, a longer line changed it by 0.016 eV (1%) on average. In 29 random cases, two searches from different seeds, one twice as wide and neither with exchanges of atoms, gave main values within 0.05 eV in 25. For a vacancy and an interstitial in SiC they differed by 0.6 and 0.7 eV (19 and 66%). In 6 cases the energy at some charge differed by over 0.1 eV, so the other charges and the levels are less sure. On 67 bindings in 14 semiconductors, r²SCAN in VASP differed by 0.024 eV (2%) on average, and at most by 0.18 eV (43%), for Cu in InP. That leaves out five in which VASP ended in another spin state, and those in which it gave no value. In 58 tests of r²SCAN, PBEsol and RPBE on small cells, these settings gave forces within 0.5% of those at 600 eV with the default cores.", "doubts": ["A charged defect's binding here includes the electrostatic potential of a charged line, which depends on the distance to the other core, and in a real crystal on its screening.", "Some of these results are doubtful; see the notes after them."], "charge": {"at_the_core": -1, "in_the_perfect_crystal": -1}, "binding_energy_eV": {"r²SCAN": 0.66, "HSE06": 0.71, "dielectric-dependent r²SCAN hybrid": 0.71}, "agreement": "All find attraction. They span 0.05 eV, or 7% of their mean size.", "by_charge": {"+1": {"r²SCAN at the core": "changes the other dislocation's bonds, probably by passing carriers to it", "r²SCAN in the perfect crystal": "leaves holes in a band"}, "0": {"r²SCAN at the core": "changes the other dislocation's bonds, probably by passing carriers to it", "r²SCAN in the perfect crystal": "leaves holes in a band"}, "−1": {"r²SCAN at the core": "4 P at 2.61–2.73 Å, 0.0 μB", "r²SCAN in the perfect crystal": "4 P at 2.56 Å, 0.0 μB", "binding_eV": {"r²SCAN": 0.66, "HSE06": 0.71}}}, "charge_levels": {"about": "Transitions between the charges that count, in eV above the perfect crystal's valence edge, so with no shallow, hydrogen-like ones. HSE06 has only the charges that r²SCAN makes stable, or nearly so, in or near its gap, at the core or in the crystal. The core's are given only within the window in which the clean core stays neutral, as judged by the clean array's bands and by opening a bond to trap two carriers.", "r²SCAN": {"crystal's_gap": 1.03, "in_the_perfect_crystal": "none found", "window": [0.37, 0.61], "at_the_core": "none found", "binding_eV_with_the_Fermi_level_at_the_window's_ends": [0.66, 0.66]}, "HSE06": {"crystal's_gap": 1.36, "in_the_perfect_crystal": "none found", "window": [0.44, 0.91], "at_the_core": "none found", "binding_eV_with_the_Fermi_level_at_the_window's_ends": [0.71, 0.71]}}, "by_place": {"about": "r²SCAN's binding at each unlike place that it relaxed, with the charge −1 there and in the perfect crystal. ", "columns": ["x from the core's middle (Å)", "y", "the clean site's volume (% over the crystal's)", "nearest atoms", "binding (eV)"], "rows": [[0.0, -4.6, 14.6, "4 P at 2.61–2.73 Å", 0.66], [2.8, -1.8, 7.1, "4 P at 2.58–2.73 Å", 0.58], [-1.8, 1.6, -5.1, "4 P at 2.48–2.58 Å", 0.2], [-10.3, 7.1, -0.2, "4 P at 2.54–2.57 Å", 0.02, "between the dislocations"], [0.0, 4.8, -8.1, "4 P at 2.47–2.48 Å", -0.1]]}, "structures_in_r²SCAN": {"about": "Of the main states. Atoms are given in Å from the guest, with z along the line, and at the core y normal to {001}. The crystal's nearest neighbours are 2.56 Å apart. A Löwdin charge depends on its basis, and suits only a comparison of the two places.", "clean_core": {"period_ang": 4.18, "in_8.35_ang_of_line": {"rings_of_3_4_5_or_7_atoms": {"5": 4, "7": 4}, "atoms_without_their_four_usual_neighbours": {"P bonded to 3 In and 1 P": 4}}, "shortest_and_longest_bonds_ang": {"In–P": [2.47, 2.72], "P–P": [2.23, 2.23]}, "least_and_greatest_bond_angle_deg": [92, 129]}, "at_the_core": {"ang_from_the_core's_middle": 4.6, "side": "away from the extra half-plane (stretched)", "clean_site's_Voronoi_volume_percent_over_the_crystal's": 14.6, "clean_site's_neighbours": {"P": 4}, "electron's_potential_energy_at_the_clean_site_over_the_far_atoms'_eV": -0.59, "nearest_atoms": "4 P at 2.61–2.73 Å", "ang_off_its_site": 0.02, "host_atoms_that_moved_over_0.3_bonds": 0, "Lowdin_charge_e": 1.25, "moment_added_to_the_cell_muB": 0.0, "charge_correction_eV": 0.06, "atoms": ["Cd 0.00 0.00 0.00", "P 0.00 -1.58 2.08", "P 0.00 -1.58 -2.08", "P 2.36 1.38 0.00", "P -2.36 1.39 0.00", "In 0.00 -0.06 4.15", "In 0.00 -0.06 -4.15", "In 2.08 -3.15 2.10", "In -2.08 -3.15 2.10", "In -2.08 -3.15 -2.10", "In 2.08 -3.15 -2.10", "In 4.42 -0.15 0.00", "In -4.42 -0.15 0.00", "In 2.75 2.83 2.06", "In -2.75 2.83 -2.06", "In -2.75 2.83 2.06", "In 2.75 2.83 -2.07"]}, "in_the_perfect_crystal": {"nearest_atoms": "4 P at 2.56 Å", "ang_off_its_site": 0.0, "host_atoms_that_moved_over_0.3_bonds": 0, "Lowdin_charge_e": 1.3, "moment_added_to_the_cell_muB": 0.0, "charge_correction_eV": 0.06, "atoms": ["Cd 0.00 0.00 0.00", "P 1.21 -0.85 -2.09", "P 1.21 -0.85 2.09", "P -2.41 -0.85 0.00", "P 0.00 2.56 0.00", "In 0.02 -0.01 4.16", "In 0.02 -0.01 -4.16", "In -2.42 -3.38 0.00", "In -3.61 -0.01 2.06", "In -3.61 -0.01 -2.06", "In 1.21 -3.38 -2.10", "In -1.19 3.41 2.06", "In 1.21 -3.38 2.10", "In -1.19 3.41 -2.06", "In 2.38 3.41 0.00", "In 3.59 -0.02 -2.10", "In 3.59 -0.02 2.10"]}}, "notes_on_the_results": {"doubts": ["So whatever happens over about 5 Å from a core may owe more to the cell than to a lone dislocation."]}, "run_times": ["r²SCAN relaxation of the host alone in the dipole's cell, with a search for lower electronic states, in our DFT code (560 atoms): 52 s on one H200.", "a search of a defect's sites and shapes, with the learned potential PET-MAD, 2 runs (560 to 576 atoms): 158 to 332 s each on 16 vCPUs (AMD EPYC).", "r²SCAN relaxation of the defect in the dipole's cell, with a search for lower electronic states, in our DFT code, 11 runs (560 atoms): 49 to 351 s each on one H100.", "relaxations with a learned potential, and not DFT, 6 runs (560 to 576 atoms): 3 to 6 s each on one shared H100.", "HSE06 single point of the defect in the dipole's cell, with a search for lower electronic states, in our DFT code (560 atoms): 115 s on one H100.", "HSE06 single point of the host alone in the dipole's cell, with a search for lower electronic states, in our DFT code (560 atoms): 99 s on one H200.", "r²SCAN relaxation of carriers that the clean core traps, in the dipole's cell, with a search for lower electronic states, in our DFT code, 2 runs (560 atoms): 76 to 107 s each on one H200.", "dielectric-dependent r²SCAN hybrid single point of the defect in the dipole's cell, with a search for lower electronic states, in our DFT code (560 atoms): 146 s on one H100.", "dielectric-dependent r²SCAN hybrid single point of the host alone in the dipole's cell, with a search for lower electronic states, in our DFT code (560 atoms): 132 s on one H200.", "r²SCAN relaxation of the host alone in the perfect supercell, with a search for lower electronic states, in our DFT code (576 atoms): 46 s on one H100.", "r²SCAN relaxation of the defect in the perfect supercell, with a search for lower electronic states, in our DFT code, 4 runs (576 atoms): 50 to 115 s each on one H100.", "HSE06 single point of the defect in the perfect supercell, with a search for lower electronic states, in our DFT code (576 atoms): 125 s on one H100.", "HSE06 single point of the host alone in the perfect supercell, with a search for lower electronic states, in our DFT code (576 atoms): 111 s on one H200.", "dielectric-dependent r²SCAN hybrid single point of the defect in the perfect supercell, with a search for lower electronic states, in our DFT code (576 atoms): 166 s on one H100.", "dielectric-dependent r²SCAN hybrid single point of the host alone in the perfect supercell, with a search for lower electronic states, in our DFT code (576 atoms): 148 s on one H200."]}